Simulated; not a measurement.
{"title": "Ga(CH₃)₂* + H* → GaCH₃* + CH₄(g), at two bonded surface atoms (Si–Ga(CH₃)₂ and Si–H) on otherwise H-covered Si(110)", "sort": "elimination from an adsorbed fragment", "process": "epitaxy on Si from the vapour, or its doping, pretreatment or contamination", "equation": "Ga(CH₃)₂* + H* → GaCH₃* + CH₄(g)", "surface": "H-covered Si(110): unreconstructed. Each dangling bond bears H, except at the reacting site. The site is two bonded surface atoms (Si and Si), of which the first bears Ga(CH₃)₂ and the second H. In the equation, * marks a group on the surface.", "series": [{"series": "elimination from an adsorbed fragment, as the reaction changes (crystal: Si; face: (110); cover of the other sites: H; site: two bonded surface atoms)", "what_changes": "the reaction", "here": "Ga(CH₃)₂* + H* → GaCH₃* + CH₄(g), at two bonded surface atoms (Si–Ga(CH₃)₂ and Si–H)"}, {"series": "elimination from an adsorbed fragment, as the face changes (reaction: Ga(CH₃)₂* + H* → GaCH₃* + CH₄(g); crystal: Si; cover of the other sites: H)", "what_changes": "the face", "here": "(110), at two bonded surface atoms (Si–Ga(CH₃)₂ and Si–H)"}, {"series": "elimination from an adsorbed fragment, as the crystal changes (reaction: Ga(CH₃)₂* + H* → GaCH₃* + CH₄(g); face: (110); cover of the other sites: H; site: two bonded surface atoms)", "what_changes": "the crystal", "here": "Si, at two bonded surface atoms (Si–Ga(CH₃)₂ and Si–H)"}, {"series": "elimination from an adsorbed fragment, as the site's atoms change (reaction: Ga(CH₃)₂* + H* → GaCH₃* + CH₄(g); crystal: Si; face: (110); cover of the other sites: H; site: two bonded surface atoms)", "what_changes": "the site's atoms", "here": "at two bonded surface atoms (Si–Ga(CH₃)₂ and Si–H)"}], "method": {"slab": "The slab has 5 atomic layers, and was built at the bulk's r²SCAN+rVV10 lattice constants. Its lowest layer is held, as is the underside's ending of H. The top's reconstruction and cover were chosen, and weren't tested against others. For this record DFT relaxed all but the 24 held atoms of the slab's 92 (GaSi₆₀C₂H₂₉), in a periodic cell of 11.53 by 10.87 Å at 90° (1.25 nm²) that is 25 Å high. Any DFT that went into making the slab beforehand, as for its lattice constants, was done in our DFT code, another plane-wave PAW code.", "dft": "Plane-wave PAW DFT in VASP 6.6.1, with a cutoff of 500 eV, a 2×2 mesh of k-points shifted from Γ by 0.5 and 0.5 of a step, Gaussian smearing of 0.02 eV and a dipole correction. Each gas is one molecule in a box, at the same cutoff. The PAW datasets are VASP's C_GW_new, Ga_d, H_GW and Si, whose projectors are applied in real space on slabs. Structures were converged on r²SCAN+rVV10's own forces, to 0.03 eV/Å unless a doubt says otherwise, by our optimiser, in which a learned potential only chooses the next point. Each energy is then a single point from a fresh start, with its total moment held at a whole number. Where a closed shell on a slab had orbitals that polarise easily, or a narrow gap, a start with opposed moments was tried too, and a triplet if that won, if the gap was narrow or, in r²SCAN+rVV10, if one atom had filled and empty levels close together. A molecule with a small gap was tried at other total moments. Other methods began from r²SCAN+rVV10's moments, and on a slab kept an open shell's total. The lowest state is given, and that search can miss a lower one. The values in HSE06-D3(BJ), rev-vdW-DF2 and RPBE are such single points on r²SCAN+rVV10's structures, and not those methods' own minima or saddles. RPBE has no dispersion term, so can put a state that dispersion binds, as it does a large adsorbed molecule, far too high. Short launches in RPBE start each run, seed its spins, and print the charges of r²SCAN+rVV10's orbitals, which they then hold still. Their energies and forces, of which VASP can warn, aren't used.", "search": "Paths were searched with the potential PET-MAD (PET-MAD-S 1.6, learned from r²SCAN without spin), with D3(BJ) added. From 4 choices of reacting atoms it relaxed 100 poses with the bonds half made, tried to climb from 13 of them to saddles, and drove the bonds from 10 other starts, and found 22 paths, repeats included. The choices were of these sorts: the group's CH₃ leaves with the other site's H; the group's CH₃ leaves with the other site's H, and its Ga atom bonds to that site. 2 of the lowest paths were then tried in DFT. The record gives one that runs downhill from the gas if there is one, and otherwise the lowest, preferring those without side reactions. Each saddle has a negative curvature in DFT, and was followed down on both sides. A lower path, or another reaction altogether, may exist.", "clusters": "A value “on a cluster” is the slab's in HSE06-D3(BJ), plus the named method's less HSE06-D3(BJ)'s on C2H15GaSi4, which is cut from each structure around the reacting atoms, with H on its 7 cut bonds. A gas is its own cluster. Those runs are PySCF's, all-electron and scalar-relativistic (X2C), with density fitting and no counterpoise correction. The functionals are in x2c-TZVPPall with added diffuse functions, and the VV10 and rVV10 terms are evaluated on densities that were converged without them. CCSD(T) is on restricted Hartree–Fock orbitals in x2c-TZVPPall, with a frozen core, and without the empty natural orbitals that MP2 and HSE06 hardly fill. MP2 adds those orbitals and the step to x2c-QZVPPall with diffuse functions, without extrapolating. Whatever the cluster leaves out, such as most of a molecule's binding by dispersion, stays the hybrid's. As a test of the cut, the change from r²SCAN+rVV10 to HSE06-D3(BJ) in the barrier differs by 0.00 eV between cluster and slab, or 0% of that value. In six other cases, ωB97M-V's values on a cluster lay a mean 0.07 eV (6%) from its values on the whole slab in our DFT code, mostly binding more, and 0.19 eV (25%) for one adsorption.", "zero_point_terms": "They are harmonic, from the vibrations of 15 atoms at and around the reacting bonds, with all the others held. Each is for r²SCAN+rVV10's own states, and needn't suit a method whose value is between others. DFT's are from central differences of 0.03 Å, which soften the turning of an X–H, so that a free H₂'s or HF's reads up to about 200i cm⁻¹. "}, "known_errors": ["This sort of step hasn't been checked against measurements. Where 17 of our saddles' energies from the gas were set against experiments, mostly for small molecules on silicon and metals, r²SCAN+rVV10 was off by 0.38 eV on average (70% of their mean size), and too low in 16. On the same structures the error was 0.30 eV (55%) in rev-vdW-DF2, 0.28 eV (51%) in RPBE. These checks, and any counts of repeated searches, are from calculations in our DFT code, another code. On our DFT code's structures for 81 cases, VASP's barriers and energies differed from that code's by a mean 0.016 eV in r²SCAN+rVV10 (1.4% of their mean size), by 0.009 eV or less in HSE06-D3(BJ) and RPBE (under 1%), and by 0.031 eV in rev-vdW-DF2 (3%). In the 38 quickest of 64 cases that were repeated whole, r²SCAN+rVV10's values differed by a median 0.013 eV (1%). But three of those searches ended with another path or site, and had values up to fourfold, or 1.5 eV, apart.", "In 94 random steps of this kind, a second search with two to four times the tries found a path more than 0.1 eV lower, or one with no barrier, in 6, where barriers averaged 1.0 eV. Six slower ones hadn't ended, and neither search can find a mechanism that wasn't among its routes.", "In our DFT code, a finer k-mesh moved barriers and reaction energies by under 0.01 eV on average (under 1%), and by 0.17 eV at most.", "Energies are electronic ones, extrapolated to no smearing, with no zero-point, thermal or entropy terms and no spin–orbit coupling. They hold for this slab and coverage, and the slab's size wasn't varied for this case."], "reacting_bonds": {"site_and_mechanism": "the group's CH₃ leaves with the other site's H, and its Ga atom bonds to that site", "bonds_to_form": ["C85–H83", "Ga84–Si2"], "bonds_to_break": ["Ga84–C85", "Si2–H83"]}, "outcome": "One saddle was found on the path.", "values": [{"quantity": "barrier", "definition": "The energy of the saddle less that of the surface before the step.", "eV": {"r²SCAN+rVV10": 2.02, "CCSD(T) on a cluster": 2.37, "HSE06-D3(BJ)": 2.11, "rev-vdW-DF2": 1.93, "RPBE": 2.0, "ωB97M-V on a cluster": 2.37}, "agreement": "The slab's 3 methods with dispersion span 0.18 eV, or 9% of r²SCAN+rVV10's value.", "zero_point_term_to_add_eV": {"r²SCAN+rVV10": -0.07}}, {"quantity": "reverse barrier", "definition": "The energy of the saddle less that of the path's end.", "eV": {"r²SCAN+rVV10": 1.2, "CCSD(T) on a cluster": 1.38, "HSE06-D3(BJ)": 1.21, "rev-vdW-DF2": 1.15, "RPBE": 1.35, "ωB97M-V on a cluster": 1.35}, "agreement": "The slab's 3 methods with dispersion span 0.06 eV, or 5% of r²SCAN+rVV10's value.", "zero_point_term_to_add_eV": {"r²SCAN+rVV10": -0.13}}, {"quantity": "reaction energy", "definition": "The energy of the products apart less that of the surface before the step. It's negative where the step releases energy. The surface after was relaxed from this path's end, and may not be in its lowest form.", "eV": {"r²SCAN+rVV10": 0.97, "CCSD(T) on a cluster": 1.14, "HSE06-D3(BJ)": 1.05, "rev-vdW-DF2": 0.9, "RPBE": 0.5, "ωB97M-V on a cluster": 1.17}, "agreement": "The slab's 3 methods with dispersion agree on the sign, and span 0.15 eV, or 15% of r²SCAN+rVV10's value. RPBE, without dispersion, has the same sign as r²SCAN+rVV10.", "zero_point_term_to_add_eV": {"r²SCAN+rVV10": 0.02}}, {"quantity": "reaction energy before anything leaves", "definition": "The energy of the path's end less that of the surface before the step.", "eV": {"r²SCAN+rVV10": 0.81, "CCSD(T) on a cluster": 0.99, "HSE06-D3(BJ)": 0.9, "rev-vdW-DF2": 0.78, "RPBE": 0.65, "ωB97M-V on a cluster": 1.02}, "agreement": "The slab's 3 methods with dispersion agree on the sign, and span 0.12 eV, or 15% of r²SCAN+rVV10's value. RPBE, without dispersion, has the same sign as r²SCAN+rVV10.", "zero_point_term_to_add_eV": {"r²SCAN+rVV10": 0.06}}, {"quantity": "desorption energy of what leaves", "definition": "The energy of the products apart less that of the path's end. It includes the surface's relaxation afterwards, and no barrier to it was searched for.", "eV": {"r²SCAN+rVV10": 0.16, "CCSD(T) on a cluster": 0.15, "HSE06-D3(BJ)": 0.15, "rev-vdW-DF2": 0.13, "RPBE": -0.15, "ωB97M-V on a cluster": 0.16}, "agreement": "The slab's 3 methods with dispersion agree on the sign, and span 0.03 eV, or 19% of r²SCAN+rVV10's value. RPBE, without dispersion, has the opposite sign to r²SCAN+rVV10.", "zero_point_term_to_add_eV": {"r²SCAN+rVV10": -0.04}}], "rate_constants": {"about": "log₁₀ of rates in s⁻¹ over one saddle at one site, by harmonic transition-state theory. Each takes its method's energies, and r²SCAN+rVV10's quantum vibrations of the atoms that the zero-point terms cover, with those under 50 cm⁻¹ raised to that. The spread is that of the methods with dispersion. It isn't the whole error, since tunnelling, other paths, anharmonic motion and the other atoms' entropy are left out. None is given where a barrier is too low for the theory, or from a molecule that the method binds by under 3kT. They haven't been checked against measurements, and aren't rates of growth or etching.", "tables": [{"of": "From the surface before the step over the saddle.", "rates": [{"celsius": 400, "log10_per_second": {"r²SCAN+rVV10": -1.8, "CCSD(T) on a cluster": -4.4, "HSE06-D3(BJ)": -2.5, "rev-vdW-DF2": -1.1, "RPBE": -1.7, "ωB97M-V on a cluster": -4.4}, "spread_in_decades": 3.3}, {"celsius": 600, "log10_per_second": {"r²SCAN+rVV10": 1.6, "CCSD(T) on a cluster": -0.4, "HSE06-D3(BJ)": 1.1, "rev-vdW-DF2": 2.1, "RPBE": 1.7, "ωB97M-V on a cluster": -0.4}, "spread_in_decades": 2.5}, {"celsius": 800, "log10_per_second": {"r²SCAN+rVV10": 3.8, "CCSD(T) on a cluster": 2.1, "HSE06-D3(BJ)": 3.3, "rev-vdW-DF2": 4.2, "RPBE": 3.8, "ωB97M-V on a cluster": 2.1}, "spread_in_decades": 2.1}, {"celsius": 1000, "log10_per_second": {"r²SCAN+rVV10": 5.2, "CCSD(T) on a cluster": 3.8, "HSE06-D3(BJ)": 4.8, "rev-vdW-DF2": 5.6, "RPBE": 5.3, "ωB97M-V on a cluster": 3.8}, "spread_in_decades": 1.8}]}]}, "notes": ["HSE06-D3(BJ)'s exact exchange is on VASP's coarser grid (PRECFOCK = Fast). "], "states": {"about": "All of these are r²SCAN+rVV10's, unless a key names another method. An atom's number is its place in the cell, and a bonded neighbour is any atom within about 1.3 times the sum of the covalent radii, which at a saddle can be a mere contact. Energies count from the surface before the step, with any arriving gas far away. An imaginary wavenumber is from DFT's curvature along a direction that the optimiser's model gave, so its size is roughly a lower limit. Stiff vibrations are the harmonic ones above 1300 cm⁻¹, of the atoms around the reacting bonds alone. A slab's gap and edges are those of the whole thin slab at its k-points, surface states and underside included, so they aren't the material's own. Those points omit Γ, so they can overstate even the slab's gap, and serve only to compare states. Where a molecule has no bound empty level, its LUMO is a state of its box. The dipole is the whole cell's, and is positive where its positive end is on top. Bader's charges are left out where their basins were doubtful, and on a slab with covalent bonds between like atoms, where their signs can mislead. Hirshfeld's are on another scale, and are usually several times smaller. ", "in_order": [{"state": "the surface before the step", "is": "a minimum", "energy_eV": 0.0, "lengths_Å": {"C85–H83": 4.39, "Ga84–Si2": 3.84, "Ga84–C85": 1.96, "Si2–H83": 1.5}, "bonded_neighbours_Å": {"Si2": "H83 1.50, Si4 2.35, Si5 2.35, Si14 2.35", "H83": "Si2 1.50", "Ga84": "C85 1.96, C89 1.97, Si5 2.42", "C85": "H88 1.09, H87 1.09, H86 1.10, Ga84 1.96"}, "hirshfeld_charges_e": {"Si2": 0.06, "H83": -0.07, "Ga84": 0.37, "C85": -0.24}, "gap_eV": {"r²SCAN+rVV10": 2.04, "HSE06-D3(BJ)": 2.48}, "band_edges_from_the_vacuum_eV": {"r²SCAN+rVV10": {"highest_filled": -5.12, "lowest_empty": -3.08}, "HSE06-D3(BJ)": {"highest_filled": -5.36, "lowest_empty": -2.88}}, "dipole_e_Å": 0.12}, {"state": "the path's start", "is": "a minimum", "energy_eV": 0.01, "lengths_Å": {"C85–H83": 5.4, "Ga84–Si2": 3.78, "Ga84–C85": 1.96, "Si2–H83": 1.5}}, {"state": "the saddle", "is": "a saddle", "energy_eV": 2.02, "lengths_Å": {"C85–H83": 1.44, "Ga84–Si2": 2.83, "Ga84–C85": 2.21, "Si2–H83": 1.94}, "angles_deg": {"Ga84–C85–H83": 59, "Si2–H83–C85": 170, "C85–Ga84–Si2": 83, "H83–Si2–Ga84": 43}, "imaginary_wavenumber_per_cm": 1275, "bonded_neighbours_Å": {"Si2": "Si14 2.34, Si4 2.35, Si5 2.36, Ga84 2.83", "H83": "Ga84 1.93", "Ga84": "H83 1.93, C89 1.95, C85 2.21, Si5 2.35, Si2 2.83", "C85": "H88 1.09, H86 1.09, H87 1.10, Ga84 2.21"}, "hirshfeld_charges_e": {"Si2": -0.05, "H83": 0.0, "Ga84": 0.34, "C85": -0.18}, "gap_eV": {"r²SCAN+rVV10": 1.85, "HSE06-D3(BJ)": 2.27}, "dipole_e_Å": 0.4}, {"state": "the path's end", "is": "a minimum", "energy_eV": 0.81, "lengths_Å": {"C85–H83": 1.09, "Ga84–Si2": 2.42, "Ga84–C85": 3.18, "Si2–H83": 3.7}, "bonded_neighbours_Å": {"Si2": "Si14 2.33, Si5 2.35, Si4 2.36, Ga84 2.42", "H83": "C85 1.09", "Ga84": "C89 1.95, Si5 2.36, Si2 2.42", "C85": "H88 1.09, H86 1.09, H87 1.09, H83 1.09"}, "hirshfeld_charges_e": {"Si2": -0.08, "H83": 0.03, "Ga84": 0.3, "C85": -0.16}, "gap_eV": {"r²SCAN+rVV10": 1.85, "HSE06-D3(BJ)": 2.28}, "dipole_e_Å": 0.37}, {"state": "the surface after the step", "is": "a minimum", "lengths_Å": {"Ga84–Si2": 2.39}, "stiff_vibrations_per_cm": [1428, 1436, 2081, 3031, 3124, 3140], "bonded_neighbours_Å": {"Si2": "Si14 2.32, Si5 2.35, Si4 2.36, Ga84 2.39", "Ga84": "C89 1.95, Si5 2.38, Si2 2.39"}, "hirshfeld_charges_e": {"Si2": -0.08, "Ga84": 0.3}, "gap_eV": {"r²SCAN+rVV10": 1.84, "HSE06-D3(BJ)": 2.27}, "band_edges_from_the_vacuum_eV": {"r²SCAN+rVV10": {"highest_filled": -4.72, "lowest_empty": -2.88}, "HSE06-D3(BJ)": {"highest_filled": -4.95, "lowest_empty": -2.68}}, "dipole_e_Å": 0.31}, {"state": "the leaving gas", "is": "a molecule of CH₄", "lengths_Å": {"C85–H83": 1.09}, "bonded_neighbours_Å": {"H83": "C85 1.09", "C85": "H87 1.09, H86 1.09, H83 1.09, H88 1.09"}, "hirshfeld_charges_e": {"H83": 0.04, "C85": -0.16}, "homo_lumo_gap_eV": {"r²SCAN+rVV10": 9.68, "HSE06-D3(BJ)": 10.15}}]}, "structures": {"about": "Positions in Å of the reacting groups and the atoms that hold them, with the vacuum along +z. The slab is periodic in its plane, so two bonded atoms may be printed a cell apart. The minima and saddles are r²SCAN+rVV10's.", "the path's start": "Si2 3.86 1.38 14.86; Si4 1.92 2.70 14.85; Si5 5.77 2.75 14.95; Si14 3.84 0.00 12.96; H83 3.84 0.50 16.08; Ga84 5.76 3.66 17.20; C85 7.43 3.93 18.19; H86 7.79 2.93 18.51; H87 8.23 4.39 17.61; H88 7.25 4.52 19.09; C89 4.08 3.71 18.22", "the saddle": "Si2 3.83 1.26 14.97; Si4 1.96 2.68 14.83; Si5 5.74 2.64 14.76; Si14 3.84 -0.02 13.01; H83 4.59 1.01 16.73; Ga84 5.00 2.88 16.98; C85 5.38 0.92 17.93; H86 5.84 0.02 17.53; H87 6.18 1.44 18.49; H88 4.59 0.67 18.64; C89 3.87 3.71 18.33", "the path's end": "Si2 3.87 1.26 14.87; Si4 1.99 2.68 14.82; Si5 5.73 2.70 14.77; Si14 3.82 -0.08 12.97; H83 5.71 0.27 17.92; Ga84 4.60 2.48 16.83; C85 6.42 0.63 18.67; H86 7.24 -0.09 18.74; H87 6.84 1.59 18.36; H88 5.92 0.74 19.63; C89 3.86 2.94 18.58"}, "run_times": ["relaxations with the learned potential PET-MAD and D3(BJ) (92 atoms): 41 s on 8 vCPUs (AMD EPYC).", "search for the step's paths with the learned potential PET-MAD and D3(BJ) (92 atoms): 2,129 s on 16 vCPUs (AMD EPYC).", "single points of a molecule or a capped cluster in HSE06-D3(BJ), ωB97M-V, r²SCAN+rVV10, in a triple-zeta basis, in PySCF, 5 runs (5 to 22 atoms): 11 to 216 s each on 8 vCPUs (Intel Xeon).", "CCSD(T) of a molecule or a capped cluster in a triple-zeta basis, with MP2 in a quadruple-zeta one, in PySCF, 4 runs (17 to 22 atoms): 252 to 761 s each on 16 vCPUs (AMD EPYC, Intel Xeon).", "CCSD(T) of a molecule or a capped cluster in a triple-zeta basis, with MP2 in a quadruple-zeta one, in PySCF (5 atoms): 9 s on 8 vCPUs (Intel Xeon)."]}